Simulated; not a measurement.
{"formula": "BaYAgSe3", "space_group": "Cmcm", "property": "lattice thermal conductivity", "of": {"temperature_K": 300}, "method": {"name": "the phonons' Boltzmann equation with three-phonon, four-phonon and isotope scattering, and wave-like tunnelling between branches, on forces from r²SCAN+rVV10", "program": "The DFT code, phono3py 4.13 and FourPhonon 1.3, with our own scripts for the force constants", "known_error": "In our test of r²SCAN near 300 K on 44 crystals that are bonded in three dimensions, it lay typically 13% above single crystals' measured values and 50% above polycrystals', and one in ten was off by a factor of 2."}, "notes": ["The conductivity is a mean over directions, for the perfect lattice as it is at 0 K, whether or not that survives to this temperature.", "The force constants were fitted to the forces in 118 randomly displaced supercells, with Born charges found by perturbation theory with r²SCAN.", "The strongest bonds set the cubic forces' share, which says little of a loosely held atom.", "The carriers' medians are weighted by the heat that each mode carries, and that of the free path needn't be the product of the other two. These medians follow whichever modes still carry the heat, so more scattering can raise them.", "The carriers' speed along a direction is only its part that way, and the figures that name no direction are of the mean.", "Branches are counted from the lowest at each wavevector.", "The phonons' mesh has 750 wavevectors, and a listed mode's share of the heat is that of all its equivalent wavevectors together. The modes nearest Γ also stand for the longer waves that the mesh misses, so their shares, and those of the lowest frequencies, depend on the mesh.", "Tunnelling between branches is in the conductivity, and is left out of the shares of the heat and of the medians.", "The grains' walls are taken to scatter every phonon. The values by axis within one grain have the bulk crystal's tunnelling.", "An element's sites are numbered in the order in which the structure lists them.", "Wavevectors q are in the reciprocal axes of the conventional cell.", "The remaining notes are on the crystal's structure and ground state.", "r²SCAN+rVV10 puts Cu's and Ag's filled d levels too high, so such a compound's gap is typically 0.6 to 1.1 eV too narrow, and can close."], "structure": {"cell": {"a": 4.253, "b": 14.098, "c": 10.678}, "sites": [["Ag", "4c", 0, 0.4682, 0.25], ["Ba", "4c", 0, 0.7503, 0.25], ["Y", "4a", 0, 0, 0], ["Se", "4c", 0, 0.0787, 0.25], ["Se", "8f", 0, 0.3629, 0.0494]], "relaxed_in": "r²SCAN+rVV10", "starting_structure": "a measured one from the Crystallography Open Database"}, "values": {"conductivity_W_per_m_K": 1.8, "conductivity_by_axis_W_per_m_K": {"a": 2.7, "b": 1.3, "c": 1.6}, "isotopically_pure_conductivity_W_per_m_K": 1.9, "conductivity_in_100_nm_grains_W_per_m_K": 1.4, "conductivity_by_axis_within_one_100_nm_grain_W_per_m_K": {"a": 2.0, "b": 0.85, "c": 1.3}, "frequency_below_which_heat_is_carried_in_100_nm_grains_cm-1": {"50%": 46, "90%": 116}, "percent_of_heat_by_the_lowest_three_branches_in_100_nm_grains": 53, "lattice_thermal_diffusivity_mm2_per_s": 1.2, "isochoric_heat_capacity_MJ_per_m3_K": 1.51, "heat_carriers": {"median_free_path_nm": 22, "median_speed_km_per_s": 1.9, "median_lifetime_ps": 12, "percent_of_heat_capacity_that_carries_half_the_heat": 1.1}, "heat_carriers_along_the_best_direction": {"median_speed_km_per_s": 1.7, "median_lifetime_ps": 9.5, "percent_of_heat_capacity_that_carries_half_the_heat": 0.88}, "heat_carriers_along_the_worst_direction": {"median_speed_km_per_s": 1.5, "median_lifetime_ps": 19, "percent_of_heat_capacity_that_carries_half_the_heat": 0.24}, "frequency_below_which_heat_is_carried_cm-1": {"50%": 37, "90%": 106}, "percent_of_heat_by_frequency_cm-1": {"0 to 20": 18, "20 to 40": 35, "40 to 60": 22, "60 to 80": 6, "80 to 100": 8, "100 to 120": 5, "120 to 140": 2, "over 140": 5}, "percent_of_heat_by_branch": {"1": 19, "2": 20, "3": 25, "4": 5, "5": 5, "6": 2, "7 to 36": 25}, "modes_that_carry_the_most_heat": [{"branch": 3, "at": "q = (1/15, 0, 0)", "equivalent_wavevectors": 2, "frequency_cm-1": 21, "speed_km_per_s": 4.0, "lifetime_ps": 84, "percent_of_heat": 4.7}, {"branch": 2, "at": "q = (1/15, 1/5, 0)", "equivalent_wavevectors": 4, "frequency_cm-1": 14, "speed_km_per_s": 2.0, "lifetime_ps": 140, "percent_of_heat": 3.3}, {"branch": 3, "at": "q = (0, 1/5, 0)", "equivalent_wavevectors": 2, "frequency_cm-1": 17, "speed_km_per_s": 3.5, "lifetime_ps": 87, "percent_of_heat": 3.3}, {"branch": 3, "at": "q = (1/15, 1/5, 1/5)", "equivalent_wavevectors": 8, "frequency_cm-1": 35, "speed_km_per_s": 3.4, "lifetime_ps": 14, "percent_of_heat": 1.9}, {"branch": 3, "at": "q = (1/15, 1/5, 0)", "equivalent_wavevectors": 4, "frequency_cm-1": 29, "speed_km_per_s": 3.9, "lifetime_ps": 21, "percent_of_heat": 1.9}, {"branch": 3, "at": "q = (1/15, 0, 1/5)", "equivalent_wavevectors": 4, "frequency_cm-1": 31, "speed_km_per_s": 3.5, "lifetime_ps": 22, "percent_of_heat": 1.9}, {"branch": 3, "at": "q = (0, 0, 1/5)", "equivalent_wavevectors": 2, "frequency_cm-1": 25, "speed_km_per_s": 3.6, "lifetime_ps": 31, "percent_of_heat": 1.8}, {"branch": 1, "at": "q = (1/15, 1/5, 1/5)", "equivalent_wavevectors": 8, "frequency_cm-1": 18, "speed_km_per_s": 1.9, "lifetime_ps": 37, "percent_of_heat": 1.5}], "heat_capacity_weighted_anharmonic_linewidth_percent_of_frequency": 2.1, "cubic_forces_at_classical_thermal_displacements_percent_of_harmonic": 21, "four_phonon_percent_of_heat_carrying_phonons_scattering": 11, "tunnelling_percent_of_conductivity": 7}, "ground_state": {"method": "r²SCAN+rVV10", "program": "dft", "energy_above_hull_meV_per_atom": 0, "magnetic_order": "none"}, "notes_on_the_results": {"notes": ["The conductivity would be 12% higher without four-phonon scattering, and 1% lower in the relaxation-time approximation.", "Our own correction for the longest sound waves, which phono3py's mesh samples poorly, gives 11% of the conductivity.", "Tunnelling isn't calculated again for the mean values without four-phonon scattering, with one isotope of each element and in grains, but is held at 0.12 W/(m K).", "By the fitted force constants, the lowest optical mode at Γ is 48 cm⁻¹, moving the atoms mostly along a, with 53% of its kinetic energy on Ag, 27% on Ba and 20% on Se (19% on Se1); and the lowest mode of the waves that double the cell, at q = (0, 0, 1/2), is 26 cm⁻¹, moving the atoms mostly along b, with 40% of its kinetic energy on Se (27% on Se2 and 13% on Se1), 28% on Ba, 18% on Ag and 14% on Y. Under 40 cm⁻¹ the fit can be off by tens of cm⁻¹, and can hide a weak instability.", "A separate calculation of its harmonic spectrum, by frozen waves, found no imaginary mode at its own wavevectors."]}, "run_times": {"this_property": ["Drawing of randomly displaced supercells: 2 s on 4 vCPUs (AMD EPYC).", "r²SCAN+rVV10 single point, 122 runs: from 9 s (36 atoms, 2×2×2 k-mesh) to 85 s (60 atoms, 24 k-points) on 16 vCPUs (AMD EPYC), summing to 44 min.", "r²SCAN DFPT permittivity and Born charges with their ground state (12 atoms, 81 k-points, further k-points of its own for the field's response): 58 s on 16 vCPUs (AMD EPYC).", "phono3py and FourPhonon, phonon Boltzmann transport with three-phonon scattering and randomly sampled four-phonon processes, after a fit of force constants to given forces (12 atoms, 750 three-phonon q-points): 3.8 min on 16 vCPUs (AMD EPYC).", "Together these used 13 vCPU-hours."]}}